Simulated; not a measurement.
{"formula": "LaRhIr2Ga4", "space_group": "R-3m", "property": "plasma frequency and Fermi velocity", "method": {"name": "r²SCAN", "program": "The DFT code and BoltzTraP2 26.3.1", "known_error": "In our tests on 28 metals, its plasma frequencies missed the measured ones by 13% in the median and were mostly too high, most of all in the magnets Fe and FeSn, at 1.7 and 2.6 times the measured."}, "notes": ["BoltzTraP2 interpolated the bands from 438 irreducible k-points. The sums over the Fermi surface are at 300 K, without spin–orbit coupling. The plasma frequency is Drude's, unscreened. All electrons are taken to have one mean free path λ, which isn't calculated. Correlations that make electrons heavier are left out."], "structure": {"cell": {"a": 4.235, "c": 26.77}, "sites": [["La", "3a", 0, 0, 0], ["Rh", "3b", 0, 0, 0.5], ["Ir", "6c", 0, 0, 0.2315], ["Ga", "6c", 0, 0, 0.1324], ["Ga", "6c", 0, 0, 0.4051]], "relaxed_in": "r²SCAN", "starting_structure": "a calculated one from the Alexandria database"}, "values": {"plasma_frequency_eV": 4.26, "rms_fermi_velocity_1e5_m_per_s": 5.67, "resistivity_times_mean_free_path_1e-16_ohm_m2": 17.3, "lowest_plasma_frequency_eV": 2.33, "highest_plasma_frequency_eV": 4.95, "resistivity_times_mean_free_path_along_best_axis_1e-16_ohm_m2": 13.0, "resistivity_times_mean_free_path_along_worst_axis_1e-16_ohm_m2": 50.2}, "ground_state": {"method": "r²SCAN", "program": "dft", "energy_above_hull_meV_per_atom": 69, "magnetic_order": "none"}, "notes_on_the_results": {"notes": ["The plasma frequency is 4.95 eV in the ab plane and 2.33 along c, with a root mean square of 4.26. On their own k-mesh, these sums have 0.37 states per eV and atom at the Fermi level.", "The resistivity times λ is 13.0 × 10⁻¹⁶ Ω m² in the ab plane and 50.2 along c, with a harmonic mean of 17.3."]}, "run_times": {"this_property": ["r²SCAN single point with band energies (8 atoms, 392 k-points, bands at 66 k-points): 14 s on 4 vCPUs (AMD EPYC).", "r²SCAN single point with band energies, 4 runs (8 atoms, 392 k-points): from 10 s (bands at 169 k-points) to 13 s (bands at 438 k-points) on 16 vCPUs (AMD EPYC), summing to 46 s.", "BoltzTraP2, band interpolation and Boltzmann transport, 3 runs (8 atoms, 5 bands): from 5 s (66 irreducible k-points) to 9 s (438 irreducible k-points) on 4 vCPUs (AMD EPYC), summing to 20 s.", "Together these used 15 vCPU-minutes."]}}